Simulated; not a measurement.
{"formula": "CuCdF6", "space_group": "R-3", "property": "relaxed structure and formation energy", "method": {"name": "r²SCAN", "program": "dft", "known_error": "On oxides and halides in our tests, it missed measured formation enthalpies by 0.07 eV per atom and volumes by 1% on average. Its competing phases and elements may have used any of our builds. Put on one zero, their energies agreed within 0.13 meV per atom in nine of ten, but about one magnetic run in fifty ended in another state."}, "notes": ["The hull is built from a list of measured and predicted phases of these elements, in the same method. Most of those were relaxed by a learned potential and then loosely by DFT, which in a few left the potential's cell as it was.", "In our tests the cohesive energies of 22 transition metals missed by 0.4 eV per atom on average, and a compound carries its elements' errors in proportion.", "The states at the Fermi level are averaged over about 0.1 eV.", "The formation energy is relative to fcc Cu, hcp Cd and F₂ molecules.", "Our list of phases has no other structure of this formula, so none was compared.", "Without a U, r²SCAN can turn an insulating oxide or halide with moments into a metal.", "r²SCAN can give a metal moments that are too large, or that the real one lacks, and can choose the wrong order."], "structure": {"cell": {"a": 5.04, "c": 13.968}, "sites": [["Cu", "3a", 0, 0, 0], ["Cd", "3b", 0, 0, 0.5], ["F", "18f", -0.0032, 0.2933, 0.076]], "relaxed_in": "r²SCAN", "before_relaxation": {"source": "a calculated one from the Alexandria database", "space_group": "R-3", "cell": {"a": 5.174, "c": 14.151}, "sites": [["Cu", "3a", 0, 0, 0], ["Cd", "3b", 0, 0, 0.5], ["F", "18f", 0.0043, 0.2953, 0.0764]]}}, "values": {"formation_energy_eV_per_atom": -1.72, "energy_above_hull_meV_per_atom": 53, "cohesive_energy_eV_per_atom": 3.0, "band_gap_eV": 0.0, "states_at_fermi_level_per_eV_per_atom": 0.2, "unenhanced_sommerfeld_coefficient_mJ_per_K2_per_mol_of_atoms": 0.48, "density_g_per_cm3": 4.7, "volume_Å3_per_atom": 12.8, "magnetic_order": "ferromagnetic", "kind_of_order_is_decided_in_this_method": true, "net_moment_μB_per_formula_unit": 1.0, "dimensions_of_bonding": 3, "is_polar": false, "nearest_neighbours_Å": {"Cu–F": 1.83, "Cd–F": 2.2}, "neighbours": {"Cu": "6 F at 1.83 Å [CuF₆ octahedron]", "Cd": "6 F at 2.20 Å [CdF₆ octahedron]", "F": "1 Cu at 1.83 Å and 1 Cd at 2.20 Å (Cu–F–Cd 135°)"}, "shortest_distances_of_other_pairs_Å": {"Cu–Cd": 3.73}, "lowest_mixture_of_other_formulas": [{"formula": "CuF3", "space_group": "R-3c", "share_of_atoms": 0.5, "formation_energy_eV_per_atom": -1.662, "structure_is_from": "our own calculations"}, {"formula": "CdF2", "space_group": "Fm-3m", "share_of_atoms": 0.375, "formation_energy_eV_per_atom": -2.495, "structure_is_from": "the Materials Project"}, {"formula": "F2", "space_group": "C2/c", "share_of_atoms": 0.125, "formation_energy_eV_per_atom": -0.048, "structure_is_from": "the Materials Project"}], "energy_above_that_mixture_meV_per_atom": 53}, "notes_on_the_results": {"notes": ["DFT reaches this structure both by itself and after a learned potential has taken the relaxation's first steps. No distortion of lower symmetry was looked for, except any that an order of spins or orbitals brings, so the crystal may be unstable against one.", "Through its 6 F, Cu shares corners with 6 Cd. Through its 6 F, Cd shares corners with 6 Cu.", "A distortion to a lower symmetry strains the crystal by up to 2.2% and shifts atoms by up to 0.03 Å, which is averaged out in the structure that is given. Before that averaging, Cu has 6 F (4 at 1.80 and 2 at 1.88 Å).", "It has no gap, as the valence and conduction bands overlap, by at least 0.30 eV."]}, "run_times": {"relaxation_and_ground_state": ["The learned potential PET-MAD, first guess at the structure, which DFT may not use (8 atoms): 9 s on 4 vCPUs (AMD EPYC).", "r²SCAN single point, 8 runs (8 atoms): from 6 s (98 k-points, spin-polarised) to 20 s (8×8×8 k-mesh, spin-polarised, light settings) on 4 vCPUs (Intel Xeon), summing to 94 s.", "r²SCAN single point, 13 runs (spin-polarised): from 4 s (8 atoms, 6×6×6 k-mesh, light settings) to 1.9 min (32 atoms, 256 k-points) on 16 vCPUs, summing to 6.2 min.", "r²SCAN relaxation, 5 runs (spin-polarised): from 5 s (8 atoms, 162 k-points, 6 steps) to 2.4 min (32 atoms, 112 k-points, 12 steps) on 16 vCPUs, summing to 3.5 min.", "r²SCAN single point with band energies, 5 runs (8 atoms, 900 k-points, spin-polarised): from 12 s (bands at 29 k-points) to 29 s (bands at 15 k-points) on 16 vCPUs, summing to 84 s.", "Together these used 3.1 vCPU-hours."]}}